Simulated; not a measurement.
{"formula": "MgCd7Te8", "space_group": "F-43m", "property": "point defect", "of": {"defect": "Te vacancy", "site": ["Te", "16e", 0.625, 0.625, 0.625]}, "method": {"name": "HSE06 supercell at one k-point, with the atoms held where r²SCAN+rVV10 left them after a search in PBEsol, and corrected for its size", "program": "VASP 6.6.1, with our DFT code for the band gap and the permittivities, and pydefect 0.10.1 for the correction", "known_error": "Seven anion vacancies' levels were 0.5 eV from measured ones on average."}, "notes": ["Only the nearest neighbours are listed, so longer bonds may be left out.", "The remaining notes are on the crystal's structure and ground state.", "The gap in r²SCAN+rVV10 is typically 20 to 30% too narrow, by our tests.", "With spin–orbit coupling a gap in r²SCAN+rVV10 is usually too narrow, so it needn't be nearer the real one than the gap without."], "caution": "Some of these results are doubtful; see the notes after them.", "structure": {"cell": {"a": 13.013}, "sites": [["Mg", "4a", 0, 0, 0], ["Cd", "4b", 0.5, 0.5, 0.5], ["Cd", "24g", 0.0007, 0.25, 0.25], ["Te", "16e", 0.1236, 0.1236, 0.1236], ["Te", "16e", 0.625, 0.625, 0.625]], "relaxed_in": "r²SCAN+rVV10", "starting_structure": "an ordered model of a disordered alloy, made by putting other elements into a structure from the Materials Project or the Crystallography Open Database and relaxing it with the learned potential PET-OMat"}, "values": {"host_band_gap_eV": 1.76, "stable_charges": [2, 0], "further_charges_may_be_stable": true, "transition_levels": [{"charges": "+2/0", "above_valence_band_eV": 1.05, "below_conduction_band_eV": 0.71}]}, "ground_state": {"method": "r²SCAN+rVV10", "program": "our DFT code", "energy_above_hull_meV_per_atom": 1, "magnetic_order": "none"}, "notes_on_the_results": {"notes": ["Charges from +2 to 0 were calculated, in a supercell of 64 atoms whose images lie 13.0 Å apart. There, at one mean-value k-point, away from Γ, VASP relaxed eight defect structures with PBEsol, and then, with r²SCAN+rVV10, the best at each charge that the defect held. A relaxation stops, often at its first step in the second functional, once it is predicted to gain under 4 meV more in the first or 8 meV in the second, and that gain is counted. One that runs out of steps may have up to 50 meV left. The size correction (after Kumagai and Oba) uses a static permittivity of 9.9. Of two sites it is on the one that is lowest at a charge of +2, by 0.19 eV in PBEsol. Its other charges were started only there, and on another site its levels may differ.", "VASP then ran HSE06 on three of the defect's structures and on the perfect cell, with the atoms held. Those are the states that were stable in r²SCAN or might become so, and the hybrid hasn't tested any other charge. The valence-band top is the perfect cell's highest level, moved by r²SCAN's step from its k-point to the true top, and the gap of 1.8 eV is HSE06's by our DFT code. These values leave out spin–orbit coupling, which narrows the ground state's gap by 0.26 eV.", "As the Fermi level rises through the gap, the defect's charge seems to go from +2 to 0. (+2/0) lies 1.05 eV above the valence-band top and 0.71 eV below the conduction-band bottom. It takes more than one electron at once (negative U), and there the charge +1 lies 0.50 eV higher. No negative state was found to be stable in the gap.", "Counting from the valence-band top, the study from r²SCAN+rVV10's energies, in the same gap, has (+2/0) at 0.83 eV.", "At a charge of +2, its 4 nearest Cd (at first 2.82 Å away) move about 0.7 Å outwards. At a charge of 0, one Cd atom nearby moves 1.0 Å towards the site, and then has 1 Cd at 2.80 Å and 3 Te at 2.97 to 3.15 Å, while 2 other Cd atoms move 0.6 to 0.8 Å.", "No run was made at a negative charge, since the search stops where PBEsol shows no level of the defect's own for more electrons, so such a state isn't ruled out.", "The study in r²SCAN has these doubts, which the hybrid hasn't tested. A separate search, for the crystal's doping limits, found this defect lower, with a formation energy at the valence-band top of 5.01 eV at a charge of −2, though perhaps on another site. So a stable charge or a level may be missing or wrong here.", "The remaining notes are on the crystal's structure and ground state.", "The ground state's band edges weren't searched for again with spin–orbit coupling, so its gap with that may be too wide."]}, "run_times": {"this_property": ["Our DFT code, r²SCAN single point, 2 runs (16 atoms): 9 s (16 k-points) and 15 s (4×4×4 k-mesh) on 4 vCPUs (AMD EPYC).", "Our DFT code, r²SCAN single point with band energies, 3 runs (16 atoms): from 10 s (16 k-points, bands at 2 k-points) to 31 s (16 k-points, bands at 22 k-points) on 4 vCPUs, summing to 62 s.", "Our DFT code, HSE06 single point (16 atoms, 3×3×3 k-mesh): 90 s on 16 vCPUs (AMD EPYC).", "Our DFT code, r²SCAN DFPT Γ-point phonons, permittivity and Born charges with their ground state (16 atoms, 4×4×4 k-mesh, 4×4×4 k-mesh for the density and further k-points of its own for the field's response): 2.1 min on 16 vCPUs (AMD EPYC).", "pydefect, finite-size charge corrections, 9 runs: 2 to 5 s each on 4 vCPUs, summing to 22 s.", "Its runs, timed or not, include those on the perfect crystal, and the semilocal search for the defect's structures."]}}